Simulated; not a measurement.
{"material": "amorphous Ge₀.₈Ga₀.₂O₁.₉ on GaN", "family": "amorphous insulators on GaN and silicon carbide", "design": {"channel": "GaN", "host": "Ge", "guest": "Ga", "share": 0.2, "nitrogen": 0}, "what": "one periodic stack of amorphous Ge₀.₈Ga₀.₂O₁.₉ and GaN(0001), with two interfaces", "formula": "Ga128Ge32H18N120O85", "method": "Quenched from the melt with the learned potential PET-MAD, and partly relaxed in r²SCAN with the channel's inner planes held. The barriers use this stack's line-up, HSE06 edges for the channel, and dielectric-dependent PBE0 edges for the vibrating glass. The channel is two mirrored halves, whose backs are capped with hydrogen and face each other across a gap.", "check_against_measurements": {"summary": "Barriers for holes were compared with 18 photoemission values from three groups, mostly of simple oxides on GaN. A change of insulator within one group's values was 0.63 eV off, against 1.03 eV for predicting no change, but among the metal oxides alone it was hardly better than predicting no change. Barriers for electrons failed the same check (1.6 eV off, no better than no change), and oxynitrides, the interface's own dipole and the other properties are unchecked.", "properties": {"barrier for holes": {"bar": "missed, with an error in a change of 0.63 eV, where 0.5 was allowed and predicting no change gives 1.03", "least_change_taken_as_resolved": "0.65 eV"}}, "failed": {"barrier for electrons": "an error in a change of 1.63 eV, against a bar of 0.50 and 1.60 for predicting no change"}}, "known_limit": "Against 12 measured cases on GaN and SiC, ten of this method's conduction edges were within about 0.8 eV, as often high as low. MgO's was about 3 eV too low, and that of an oxide of Al and Ti 1.5 eV too high. So a change in the barrier for electrons between insulators was no better than predicting none.", "caveats": ["By our own rule, a cell is partly crystallised if its cations' strongest Bragg peak is over half a perfect crystal's. Glassy ones have 0.15 to 0.4 of it, and some lie between.", "The hybrid's gaps of these glasses can miss those of real films by about 2 eV either way. Silica's is 9.9 eV against a measured 8.9 (Afanas'ev and Stesmans, 2000), and MgO's barriers on GaN are 2.3 eV for holes and 0.1 for electrons, against a measured 1.2 and 2.8 (Supardan and colleagues, 2019)."], "quench_ps": 13.8, "partly_crystallised": false, "strongest_bragg_peak_of_the_cations": 0.234, "barriers_ev": {"electrons": 0.651, "holes": 2.673}, "r2scan_gap_at_one_k_point_ev": 1.585, "largest_force_left_ev_angstrom": 0.069, "structure_from_learned_potential": {"lattice_angstrom": [[9.567, 5.524, 0.0], [-9.567, 5.524, 0.0], [0.0, 0.0, 47.164]], "sites_fractional": [["Ga", 1.0, 0.5009, 0.5953], ["Ga", 0.1666, 0.8316, 0.5953], ["Ga", 0.0111, 0.0003, 0.5984], ["Ga", 0.1715, 0.3344, 0.5948], ["Ga", 0.3301, 0.6666, 0.5953], ["Ga", 0.338, 0.1735, 0.5932], ["Ga", 0.5047, 0.5078, 0.5935], ["Ga", 0.6672, 0.8387, 0.5961], ["Ga", 0.5006, 0.0005, 0.5928], ["Ga", 0.6668, 0.3333, 0.5962], ["Ga", 0.8334, 0.6704, 0.5974], ["Ga", 0.8374, 0.1676, 0.5954], ["N", 0.1649, 0.6657, 0.581], ["N", 0.3337, 0.0032, 0.5813], ["N", 0.169, 0.1669, 0.5808], ["N", 0.3359, 0.5035, 0.5809], ["N", 0.4998, 0.8332, 0.5811], ["N", 0.5067, 0.3407, 0.5806], ["N", 0.6686, 0.6739, 0.5815], ["N", 0.8404, 0.0009, 0.5835], ["N", 0.6695, 0.1686, 0.581], ["N", 0.8313, 0.5016, 0.5823], ["N", 0.0003, 0.8328, 0.5818], ["N", 0.0044, 0.3346, 0.5816], ["Ga", 0.1662, 0.6664, 0.5401], ["Ga", 0.3327, 0.0, 0.5399], ["Ga", 0.1661, 0.166, 0.54], ["Ga", 0.3334, 0.5005, 0.5399], ["Ga", 0.5001, 0.8326, 0.54], ["Ga", 0.5017, 0.3346, 0.5396], ["Ga", 0.6676, 0.668, 0.5403], ["Ga", 0.8351, 1.0, 0.5412], ["Ga", 0.6676, 0.1677, 0.54], ["Ga", 0.8328, 0.5006, 0.5408], ["Ga", 0.9996, 0.8334, 0.5408], ["Ga", 0.0008, 0.3337, 0.5404], ["N", 0.0, 0.5, 0.5263], ["N", 0.1667, 0.8333, 0.5263], ["N", 0.0, 0.0, 0.5263], ["N", 0.1667, 0.3333, 0.5263], ["N", 0.3333, 0.6667, 0.5263], ["N", 0.3333, 0.1667, 0.5263], ["N", 0.5, 0.5, 0.5263], ["N", 0.6667, 0.8333, 0.5263], ["N", 0.5, 0.0, 0.5263], ["N", 0.6667, 0.3333, 0.5263], ["N", 0.8333, 0.6667, 0.5263], ["N", 0.8333, 0.1667, 0.5263], ["Ga", 0.0, 0.5, 0.4848], ["Ga", 0.1667, 0.8333, 0.4848], ["Ga", 0.0, 0.0, 0.4848], ["Ga", 0.1667, 0.3333, 0.4848], ["Ga", 0.3333, 0.6667, 0.4848], ["Ga", 0.3333, 0.1667, 0.4848], ["Ga", 0.5, 0.5, 0.4848], ["Ga", 0.6667, 0.8333, 0.4848], ["Ga", 0.5, 0.0, 0.4848], ["Ga", 0.6667, 0.3333, 0.4848], ["Ga", 0.8333, 0.6667, 0.4848], ["Ga", 0.8333, 0.1667, 0.4848], ["N", 0.1667, 0.6667, 0.4712], ["N", 0.3333, 1.0, 0.4712], ["N", 0.1667, 0.1667, 0.4712], ["N", 0.3333, 0.5, 0.4712], ["N", 0.5, 0.8333, 0.4712], ["N", 0.5, 0.3333, 0.4712], ["N", 0.6667, 0.6667, 0.4712], ["N", 0.8333, 1.0, 0.4712], ["N", 0.6667, 0.1667, 0.4712], ["N", 0.8333, 0.5, 0.4712], ["N", 0.0, 0.8333, 0.4712], ["N", 1.0, 0.3333, 0.4712], ["Ga", 0.1667, 0.6667, 0.4297], ["Ga", 0.3333, 1.0, 0.4297], ["Ga", 0.1667, 0.1667, 0.4297], ["Ga", 0.3333, 0.5, 0.4297], ["Ga", 0.5, 0.8333, 0.4297], ["Ga", 0.5, 0.3333, 0.4297], ["Ga", 0.6667, 0.6667, 0.4297], ["Ga", 0.8333, 1.0, 0.4297], ["Ga", 0.6667, 0.1667, 0.4297], ["Ga", 0.8333, 0.5, 0.4297], ["Ga", 0.0, 0.8333, 0.4297], ["Ga", 1.0, 0.3333, 0.4297], ["N", 0.0, 0.5, 0.4161], ["N", 0.1667, 0.8333, 0.4161], ["N", 0.0, 0.0, 0.4161], ["N", 0.1667, 0.3333, 0.4161], ["N", 0.3333, 0.6667, 0.4161], ["N", 0.3333, 0.1667, 0.4161], ["N", 0.5, 0.5, 0.4161], ["N", 0.6667, 0.8333, 0.4161], ["N", 0.5, 0.0, 0.4161], ["N", 0.6667, 0.3333, 0.4161], ["N", 0.8333, 0.6667, 0.4161], ["N", 0.8333, 0.1667, 0.4161], ["Ga", 0.0, 0.5, 0.3746], ["Ga", 0.1667, 0.8333, 0.3746], ["Ga", 0.0, 0.0, 0.3746], ["Ga", 0.1667, 0.3333, 0.3746], ["Ga", 0.3333, 0.6667, 0.3746], ["Ga", 0.3333, 0.1667, 0.3746], ["Ga", 0.5, 0.5, 0.3746], ["Ga", 0.6667, 0.8333, 0.3746], ["Ga", 0.5, 0.0, 0.3746], ["Ga", 0.6667, 0.3333, 0.3746], ["Ga", 0.8333, 0.6667, 0.3746], ["Ga", 0.8333, 0.1667, 0.3746], ["N", 0.1667, 0.6667, 0.3611], ["N", 0.3333, 1.0, 0.3611], ["N", 0.1667, 0.1667, 0.3611], ["N", 0.3333, 0.5, 0.3611], ["N", 0.5, 0.8333, 0.3611], ["N", 0.5, 0.3333, 0.3611], ["N", 0.6667, 0.6667, 0.3611], ["N", 0.8333, 1.0, 0.3611], ["N", 0.6667, 0.1667, 0.3611], ["N", 0.8333, 0.5, 0.3611], ["N", 0.0, 0.8333, 0.3611], ["N", 1.0, 0.3333, 0.3611], ["H", 0.3333, 1.0, 0.3394], ["H", 0.1667, 0.1667, 0.3394], ["H", 0.3333, 0.5, 0.3394], ["H", 0.5, 0.8333, 0.3394], ["H", 0.6667, 0.6667, 0.3394], ["H", 0.6667, 0.1667, 0.3394], ["H", 0.8333, 0.5, 0.3394], ["H", 0.0, 0.8333, 0.3394], ["H", 1.0, 0.3333, 0.3394], ["Ga", 0.9986, 0.4965, 0.9999], ["Ga", 0.1618, 0.8399, 1.0], ["Ga", 0.0116, 0.9929, 0.0006], ["Ga", 0.1685, 0.3376, 0.9976], ["Ga", 0.3362, 0.6659, 0.0014], ["Ga", 0.3385, 0.17, 0.9986], ["Ga", 0.5007, 0.4976, 0.0003], ["Ga", 0.6696, 0.83, 0.0009], ["Ga", 0.5021, 0.9947, 0.0009], ["Ga", 0.6635, 0.3226, 0.0023], ["Ga", 0.8253, 0.6548, 0.0007], ["Ga", 0.8346, 0.1639, 0.9991], ["N", 0.1678, 0.6719, 0.0121], ["N", 0.336, 0.0007, 0.0122], ["N", 0.1691, 0.169, 0.0119], ["N", 0.3336, 0.4984, 0.0138], ["N", 0.5016, 0.8306, 0.0146], ["N", 0.4999, 0.3314, 0.0146], ["N", 0.665, 0.6626, 0.0144], ["N", 0.8425, 0.9981, 0.0117], ["N", 0.668, 0.1569, 0.0153], ["N", 0.831, 0.4907, 0.0142], ["N", 0.9917, 0.8219, 0.0152], ["N", 0.0011, 0.3301, 0.0132], ["Ga", 0.1666, 0.6676, 0.0544], ["Ga", 0.3342, 0.0007, 0.0545], ["Ga", 0.1673, 0.168, 0.0542], ["Ga", 0.3333, 0.4992, 0.0549], ["Ga", 0.5003, 0.8331, 0.0555], ["Ga", 0.4997, 0.3331, 0.0553], ["Ga", 0.6664, 0.6659, 0.0552], ["Ga", 0.8349, 0.0003, 0.0542], ["Ga", 0.6672, 0.1653, 0.0557], ["Ga", 0.8333, 0.4987, 0.0552], ["Ga", 0.9986, 0.8317, 0.0558], ["Ga", 0.0003, 0.3325, 0.0545], ["N", 0.0, 0.5, 0.0686], ["N", 0.1667, 0.8333, 0.0686], ["N", 0.0, 0.0, 0.0686], ["N", 0.1667, 0.3333, 0.0686], ["N", 0.3333, 0.6667, 0.0686], ["N", 0.3333, 0.1667, 0.0686], ["N", 0.5, 0.5, 0.0686], ["N", 0.6667, 0.8333, 0.0686], ["N", 0.5, 0.0, 0.0686], ["N", 0.6667, 0.3333, 0.0686], ["N", 0.8333, 0.6667, 0.0686], ["N", 0.8333, 0.1667, 0.0686], ["Ga", 0.0, 0.5, 0.1101], ["Ga", 0.1667, 0.8333, 0.1101], ["Ga", 0.0, 0.0, 0.1101], ["Ga", 0.1667, 0.3333, 0.1101], ["Ga", 0.3333, 0.6667, 0.1101], ["Ga", 0.3333, 0.1667, 0.1101], ["Ga", 0.5, 0.5, 0.1101], ["Ga", 0.6667, 0.8333, 0.1101], ["Ga", 0.5, 0.0, 0.1101], ["Ga", 0.6667, 0.3333, 0.1101], ["Ga", 0.8333, 0.6667, 0.1101], ["Ga", 0.8333, 0.1667, 0.1101], ["N", 0.1667, 0.6667, 0.1237], ["N", 0.3333, 1.0, 0.1237], ["N", 0.1667, 0.1667, 0.1237], ["N", 0.3333, 0.5, 0.1237], ["N", 0.5, 0.8333, 0.1237], ["N", 0.5, 0.3333, 0.1237], ["N", 0.6667, 0.6667, 0.1237], ["N", 0.8333, 1.0, 0.1237], ["N", 0.6667, 0.1667, 0.1237], ["N", 0.8333, 0.5, 0.1237], ["N", 0.0, 0.8333, 0.1237], ["N", 1.0, 0.3333, 0.1237], ["Ga", 0.1667, 0.6667, 0.1652], ["Ga", 0.3333, 1.0, 0.1652], ["Ga", 0.1667, 0.1667, 0.1652], ["Ga", 0.3333, 0.5, 0.1652], ["Ga", 0.5, 0.8333, 0.1652], ["Ga", 0.5, 0.3333, 0.1652], ["Ga", 0.6667, 0.6667, 0.1652], ["Ga", 0.8333, 1.0, 0.1652], ["Ga", 0.6667, 0.1667, 0.1652], ["Ga", 0.8333, 0.5, 0.1652], ["Ga", 0.0, 0.8333, 0.1652], ["Ga", 1.0, 0.3333, 0.1652], ["N", 0.0, 0.5, 0.1788], ["N", 0.1667, 0.8333, 0.1788], ["N", 0.0, 0.0, 0.1788], ["N", 0.1667, 0.3333, 0.1788], ["N", 0.3333, 0.6667, 0.1788], ["N", 0.3333, 0.1667, 0.1788], ["N", 0.5, 0.5, 0.1788], ["N", 0.6667, 0.8333, 0.1788], ["N", 0.5, 0.0, 0.1788], ["N", 0.6667, 0.3333, 0.1788], ["N", 0.8333, 0.6667, 0.1788], ["N", 0.8333, 0.1667, 0.1788], ["Ga", 0.0, 0.5, 0.2203], ["Ga", 0.1667, 0.8333, 0.2203], ["Ga", 0.0, 0.0, 0.2203], ["Ga", 0.1667, 0.3333, 0.2203], ["Ga", 0.3333, 0.6667, 0.2203], ["Ga", 0.3333, 0.1667, 0.2203], ["Ga", 0.5, 0.5, 0.2203], ["Ga", 0.6667, 0.8333, 0.2203], ["Ga", 0.5, 0.0, 0.2203], ["Ga", 0.6667, 0.3333, 0.2203], ["Ga", 0.8333, 0.6667, 0.2203], ["Ga", 0.8333, 0.1667, 0.2203], ["N", 0.1667, 0.6667, 0.2338], ["N", 0.3333, 1.0, 0.2338], ["N", 0.1667, 0.1667, 0.2338], ["N", 0.3333, 0.5, 0.2338], ["N", 0.5, 0.8333, 0.2338], ["N", 0.5, 0.3333, 0.2338], ["N", 0.6667, 0.6667, 0.2338], ["N", 0.8333, 1.0, 0.2338], ["N", 0.6667, 0.1667, 0.2338], ["N", 0.8333, 0.5, 0.2338], ["N", 0.0, 0.8333, 0.2338], ["N", 1.0, 0.3333, 0.2338], ["H", 0.3333, 1.0, 0.2555], ["H", 0.1667, 0.1667, 0.2555], ["H", 0.3333, 0.5, 0.2555], ["H", 0.5, 0.8333, 0.2555], ["H", 0.6667, 0.6667, 0.2555], ["H", 0.6667, 0.1667, 0.2555], ["H", 0.8333, 0.5, 0.2555], ["H", 0.0, 0.8333, 0.2555], ["H", 1.0, 0.3333, 0.2555], ["O", 0.1651, 0.8205, 0.6335], ["Ge", 0.2803, 0.6567, 0.6687], ["O", 0.5172, 0.4894, 0.9619], ["O", 0.6005, 0.0869, 0.6802], ["O", 0.8275, 0.3329, 0.8838], ["O", 0.7161, 0.6874, 0.9152], ["Ga", 0.6665, 0.6841, 0.6513], ["O", 0.5001, 0.9084, 0.7889], ["O", 0.8945, 0.567, 0.9123], ["O", 0.6161, 0.1473, 0.9125], ["Ga", 0.0105, 0.4265, 0.8766], ["Ge", 0.7131, 0.4178, 0.7958], ["O", 0.3511, 0.6665, 0.9615], ["O", 0.6193, 0.2749, 0.7736], ["O", 0.367, 0.1969, 0.7435], ["Ge", 0.5461, 0.315, 0.7441], ["Ge", 0.1354, 0.7853, 0.7069], ["O", 0.8332, 0.1748, 0.6342], ["Ga", 0.6517, 0.7602, 0.8908], ["O", 0.1022, 0.9876, 0.7401], ["Ge", 0.5305, 0.431, 0.8493], ["O", 0.0963, 0.226, 0.7089], ["O", 0.6184, 0.3929, 0.9226], ["O", 0.0588, 0.7129, 0.7404], ["O", 0.327, 0.8741, 0.8768], ["O", 0.812, 0.6853, 0.635], ["O", 0.3154, 0.0487, 0.6712], ["O", 0.6363, 0.7957, 0.7458], ["O", 0.8071, 0.6849, 0.7306], ["O", 0.5068, 0.5153, 0.6344], ["Ge", 0.6576, 0.2949, 0.8891], ["O", 0.3515, 0.3581, 0.9114], ["O", 0.4945, 0.9977, 0.6318], ["O", 0.5475, 0.8484, 0.8445], ["O", 0.769, 0.1251, 0.8467], ["O", 0.8057, 0.1612, 0.9606], ["O", 0.219, 0.0371, 0.8564], ["Ge", 0.2224, 0.4953, 0.7611], ["O", 0.3678, 0.3446, 0.6839], ["Ge", 0.3496, 0.0429, 0.8783], ["Ge", 0.7594, 0.5758, 0.9302], ["O", 0.6325, 0.6866, 0.6888], ["O", 0.2779, 0.9528, 0.7779], ["O", 0.5596, 0.4726, 0.7547], ["Ga", 0.4862, 0.1361, 0.6533], ["O", 0.3158, 0.4853, 0.7319], ["Ge", 0.9172, 0.7049, 0.7585], ["O", 0.9627, 0.1016, 0.7588], ["O", 0.0427, 0.4021, 0.7538], ["O", 0.3534, 0.3269, 0.8414], ["Ge", 0.1518, 0.9422, 0.6546], ["Ge", 0.1589, 0.5127, 0.9435], ["O", 0.8299, 0.6292, 0.9633], ["Ge", 0.9087, 0.2321, 0.7582], ["Ge", 0.5099, 0.803, 0.9454], ["Ge", 0.8394, 0.3258, 0.6471], ["O", 0.3339, 0.084, 0.9138], ["O", 0.7734, 0.1677, 0.7338], ["Ge", 0.2437, 0.7349, 0.853], ["O", 0.7704, 0.9291, 0.8054], ["Ga", 0.9585, 0.9926, 0.7919], ["O", 0.302, 0.9138, 0.7205], ["O", 0.5236, 0.7934, 0.9092], ["Ge", 0.7153, 0.2177, 0.7036], ["Ge", 0.3608, 0.3535, 0.6467], ["O", 0.8584, 0.337, 0.6841], ["Ge", 0.2511, 0.3852, 0.7011], ["Ge", 0.728, 0.7763, 0.7178], ["Ge", 0.2735, 0.0157, 0.7442], ["Ge", 0.4502, 0.3452, 0.9398], ["Ge", 0.1877, 0.1715, 0.8461], ["O", 0.3969, 0.2266, 0.6314], ["O", 0.0908, 0.1139, 0.929], ["O", 0.1125, 0.2153, 0.8742], ["O", 0.5132, 0.9663, 0.9595], ["O", 0.0248, 0.3827, 0.8401], ["O", 0.1902, 0.3819, 0.9588], ["O", 0.1233, 0.9438, 0.9696], ["O", 0.647, 0.8348, 0.6364], ["O", 0.8582, 0.95, 0.7076], ["O", 0.2078, 0.3284, 0.6323], ["Ga", 0.463, 0.4829, 0.7842], ["O", 0.9726, 0.4793, 0.6335], ["O", 0.6531, 0.8163, 0.9627], ["O", 0.015, 0.4955, 0.9619], ["O", 0.194, 0.6683, 0.9242], ["O", 0.2782, 0.4219, 0.7876], ["O", 0.4362, 0.7889, 0.6833], ["O", 0.3321, 0.1943, 0.9594], ["O", 0.6669, 0.302, 0.637], ["O", 0.8556, 0.5513, 0.7791], ["O", 0.3251, 0.6753, 0.6333], ["O", 0.7653, 0.3652, 0.8257], ["Ge", 0.167, 0.2705, 0.9091], ["O", 0.5167, 0.6607, 0.8014], ["Ge", 0.4673, 0.6715, 0.8367], ["O", 0.3011, 0.6117, 0.8506], ["Ge", 0.0672, 0.6962, 0.9086], ["O", 0.9382, 0.8248, 0.7846], ["O", 0.143, 0.6597, 0.6869], ["O", 0.5083, 0.1833, 0.867], ["O", 0.1084, 0.4005, 0.909], ["O", 0.6005, 0.2474, 0.9671], ["Ge", 0.0146, 0.0618, 0.7237], ["Ga", 0.5522, 0.9088, 0.657], ["Ga", 0.6107, 0.8372, 0.7805], ["O", 0.0743, 0.1178, 0.8178], ["O", 0.0566, 0.8609, 0.6866], ["O", 0.7875, 0.8893, 0.8678], ["O", 0.5437, 0.599, 0.8591], ["O", 0.8439, 0.209, 0.7921], ["O", 0.6609, 0.4448, 0.8707], ["O", 0.084, 0.8582, 0.9136], ["Ge", 0.6514, 0.1452, 0.9477], ["O", 0.0838, 0.6307, 0.8728], ["O", 0.2677, 0.6675, 0.7681], ["Ge", 0.86, 0.2764, 0.8261], ["O", 0.2217, 0.4808, 0.6766], ["Ge", 0.178, 0.0174, 0.9345], ["Ge", 0.3192, 0.8236, 0.7865], ["Ge", 0.7312, 0.9566, 0.8412], ["O", 0.0705, 0.0184, 0.6357], ["O", 0.6266, 0.3074, 0.7134], ["O", 0.5849, 0.4576, 0.812], ["O", 0.2259, 0.779, 0.8191]]}, "structure_after_r2scan": {"lattice_angstrom": [[9.567, 5.524, 0.0], [-9.567, 5.524, 0.0], [0.0, 0.0, 47.164]], "sites_fractional": [["Ga", 0.0018, 0.5021, 0.595], ["Ga", 0.164, 0.8316, 0.5955], ["Ga", 0.0053, 0.9989, 0.5972], ["Ga", 0.1704, 0.3324, 0.5947], ["Ga", 0.3282, 0.666, 0.5938], ["Ga", 0.3387, 0.1729, 0.5943], ["Ga", 0.5043, 0.5063, 0.5938], ["Ga", 0.6662, 0.8361, 0.5947], ["Ga", 0.5012, 0.0051, 0.5943], ["Ga", 0.6707, 0.3366, 0.5962], ["Ga", 0.833, 0.6696, 0.5969], ["Ga", 0.8369, 0.1688, 0.5958], ["N", 0.1652, 0.6678, 0.5807], ["N", 0.3329, 0.0027, 0.5821], ["N", 0.1691, 0.165, 0.5811], ["N", 0.3357, 0.5034, 0.5812], ["N", 0.4984, 0.8357, 0.5817], ["N", 0.5056, 0.3394, 0.5813], ["N", 0.6675, 0.6713, 0.5811], ["N", 0.8372, 0.0011, 0.5831], ["N", 0.6687, 0.1686, 0.5813], ["N", 0.8346, 0.5039, 0.5819], ["N", 0.9991, 0.8326, 0.5814], ["N", 0.005, 0.3349, 0.5814], ["Ga", 0.1657, 0.6667, 0.5397], ["Ga", 0.3328, 0.0002, 0.5402], ["Ga", 0.1665, 0.1658, 0.5401], ["Ga", 0.3334, 0.5002, 0.5398], ["Ga", 0.5, 0.8338, 0.54], ["Ga", 0.5015, 0.3342, 0.5399], ["Ga", 0.6675, 0.6674, 0.5399], ["Ga", 0.8347, 0.0006, 0.5409], ["Ga", 0.6673, 0.1673, 0.5402], ["Ga", 0.8333, 0.5009, 0.5406], ["Ga", 0.9994, 0.8331, 0.5405], ["Ga", 0.0008, 0.3336, 0.5402], ["N", 0.0, 0.5, 0.5263], ["N", 0.1667, 0.8333, 0.5263], ["N", 0.0, 0.0, 0.5263], ["N", 0.1667, 0.3333, 0.5263], ["N", 0.3333, 0.6667, 0.5263], ["N", 0.3333, 0.1667, 0.5263], ["N", 0.5, 0.5, 0.5263], ["N", 0.6667, 0.8333, 0.5263], ["N", 0.5, 0.0, 0.5263], ["N", 0.6667, 0.3333, 0.5263], ["N", 0.8333, 0.6667, 0.5263], ["N", 0.8333, 0.1667, 0.5263], ["Ga", 0.0, 0.5, 0.4848], ["Ga", 0.1667, 0.8333, 0.4848], ["Ga", 0.0, 0.0, 0.4848], ["Ga", 0.1667, 0.3333, 0.4848], ["Ga", 0.3333, 0.6667, 0.4848], ["Ga", 0.3333, 0.1667, 0.4848], ["Ga", 0.5, 0.5, 0.4848], ["Ga", 0.6667, 0.8333, 0.4848], ["Ga", 0.5, 0.0, 0.4848], ["Ga", 0.6667, 0.3333, 0.4848], ["Ga", 0.8333, 0.6667, 0.4848], ["Ga", 0.8333, 0.1667, 0.4848], ["N", 0.1667, 0.6667, 0.4712], ["N", 0.3333, 1.0, 0.4712], ["N", 0.1667, 0.1667, 0.4712], ["N", 0.3333, 0.5, 0.4712], ["N", 0.5, 0.8333, 0.4712], ["N", 0.5, 0.3333, 0.4712], ["N", 0.6667, 0.6667, 0.4712], ["N", 0.8333, 1.0, 0.4712], ["N", 0.6667, 0.1667, 0.4712], ["N", 0.8333, 0.5, 0.4712], ["N", 0.0, 0.8333, 0.4712], ["N", 1.0, 0.3333, 0.4712], ["Ga", 0.1667, 0.6667, 0.4297], ["Ga", 0.3333, 1.0, 0.4297], ["Ga", 0.1667, 0.1667, 0.4297], ["Ga", 0.3333, 0.5, 0.4297], ["Ga", 0.5, 0.8333, 0.4297], ["Ga", 0.5, 0.3333, 0.4297], ["Ga", 0.6667, 0.6667, 0.4297], ["Ga", 0.8333, 1.0, 0.4297], ["Ga", 0.6667, 0.1667, 0.4297], ["Ga", 0.8333, 0.5, 0.4297], ["Ga", 0.0, 0.8333, 0.4297], ["Ga", 1.0, 0.3333, 0.4297], ["N", 0.0, 0.5, 0.4161], ["N", 0.1667, 0.8333, 0.4161], ["N", 0.0, 0.0, 0.4161], ["N", 0.1667, 0.3333, 0.4161], ["N", 0.3333, 0.6667, 0.4161], ["N", 0.3333, 0.1667, 0.4161], ["N", 0.5, 0.5, 0.4161], ["N", 0.6667, 0.8333, 0.4161], ["N", 0.5, 0.0, 0.4161], ["N", 0.6667, 0.3333, 0.4161], ["N", 0.8333, 0.6667, 0.4161], ["N", 0.8333, 0.1667, 0.4161], ["Ga", 0.0, 0.5, 0.3746], ["Ga", 0.1667, 0.8333, 0.3746], ["Ga", 0.0, 0.0, 0.3746], ["Ga", 0.1667, 0.3333, 0.3746], ["Ga", 0.3333, 0.6667, 0.3746], ["Ga", 0.3333, 0.1667, 0.3746], ["Ga", 0.5, 0.5, 0.3746], ["Ga", 0.6667, 0.8333, 0.3746], ["Ga", 0.5, 0.0, 0.3746], ["Ga", 0.6667, 0.3333, 0.3746], ["Ga", 0.8333, 0.6667, 0.3746], ["Ga", 0.8333, 0.1667, 0.3746], ["N", 0.1667, 0.6667, 0.3611], ["N", 0.3333, 1.0, 0.3611], ["N", 0.1667, 0.1667, 0.3611], ["N", 0.3333, 0.5, 0.3611], ["N", 0.5, 0.8333, 0.3611], ["N", 0.5, 0.3333, 0.3611], ["N", 0.6667, 0.6667, 0.3611], ["N", 0.8333, 1.0, 0.3611], ["N", 0.6667, 0.1667, 0.3611], ["N", 0.8333, 0.5, 0.3611], ["N", 0.0, 0.8333, 0.3611], ["N", 1.0, 0.3333, 0.3611], ["H", 0.3333, 1.0, 0.3394], ["H", 0.1667, 0.1667, 0.3394], ["H", 0.3333, 0.5, 0.3394], ["H", 0.5, 0.8333, 0.3394], ["H", 0.6667, 0.6667, 0.3394], ["H", 0.6667, 0.1667, 0.3394], ["H", 0.8333, 0.5, 0.3394], ["H", 0.0, 0.8333, 0.3394], ["H", 1.0, 0.3333, 0.3394], ["Ga", 0.9969, 0.4987, 0.0002], ["Ga", 0.1597, 0.8413, 0.9998], ["Ga", 0.0096, 0.9936, 0.9997], ["Ga", 0.1654, 0.3366, 0.9959], ["Ga", 0.3327, 0.6665, 0.0012], ["Ga", 0.337, 0.1727, 0.9989], ["Ga", 0.5008, 0.5, 0.0005], ["Ga", 0.6667, 0.8306, 0.0003], ["Ga", 0.4994, 0.996, 0.0007], ["Ga", 0.6612, 0.3235, 0.0023], ["Ga", 0.8249, 0.6577, 0.0009], ["Ga", 0.8315, 0.1643, 0.9981], ["N", 0.1665, 0.6733, 0.0123], ["N", 0.3339, 0.0023, 0.012], ["N", 0.1664, 0.1701, 0.0117], ["N", 0.3301, 0.4979, 0.0127], ["N", 0.4986, 0.8311, 0.0142], ["N", 0.4991, 0.3337, 0.0148], ["N", 0.664, 0.6651, 0.0145], ["N", 0.84, 0.999, 0.011], ["N", 0.666, 0.1577, 0.015], ["N", 0.8289, 0.4924, 0.0139], ["N", 0.9913, 0.824, 0.0153], ["N", 0.9995, 0.3306, 0.0123], ["Ga", 0.1665, 0.6681, 0.0546], ["Ga", 0.3338, 0.0008, 0.0546], ["Ga", 0.1666, 0.1682, 0.0541], ["Ga", 0.3325, 0.4987, 0.0546], ["Ga", 0.5, 0.8332, 0.0554], ["Ga", 0.4997, 0.3335, 0.0555], ["Ga", 0.6663, 0.6664, 0.0553], ["Ga", 0.8347, 0.0005, 0.0539], ["Ga", 0.6671, 0.1654, 0.0556], ["Ga", 0.8328, 0.4991, 0.0552], ["Ga", 0.9985, 0.832, 0.0559], ["Ga", 0.0002, 0.3322, 0.0541], ["N", 0.0, 0.5, 0.0686], ["N", 0.1667, 0.8333, 0.0686], ["N", 0.0, 0.0, 0.0686], ["N", 0.1667, 0.3333, 0.0686], ["N", 0.3333, 0.6667, 0.0686], ["N", 0.3333, 0.1667, 0.0686], ["N", 0.5, 0.5, 0.0686], ["N", 0.6667, 0.8333, 0.0686], ["N", 0.5, 0.0, 0.0686], ["N", 0.6667, 0.3333, 0.0686], ["N", 0.8333, 0.6667, 0.0686], ["N", 0.8333, 0.1667, 0.0686], ["Ga", 0.0, 0.5, 0.1101], ["Ga", 0.1667, 0.8333, 0.1101], ["Ga", 0.0, 0.0, 0.1101], ["Ga", 0.1667, 0.3333, 0.1101], ["Ga", 0.3333, 0.6667, 0.1101], ["Ga", 0.3333, 0.1667, 0.1101], ["Ga", 0.5, 0.5, 0.1101], ["Ga", 0.6667, 0.8333, 0.1101], ["Ga", 0.5, 0.0, 0.1101], ["Ga", 0.6667, 0.3333, 0.1101], ["Ga", 0.8333, 0.6667, 0.1101], ["Ga", 0.8333, 0.1667, 0.1101], ["N", 0.1667, 0.6667, 0.1237], ["N", 0.3333, 1.0, 0.1237], ["N", 0.1667, 0.1667, 0.1237], ["N", 0.3333, 0.5, 0.1237], ["N", 0.5, 0.8333, 0.1237], ["N", 0.5, 0.3333, 0.1237], ["N", 0.6667, 0.6667, 0.1237], ["N", 0.8333, 1.0, 0.1237], ["N", 0.6667, 0.1667, 0.1237], ["N", 0.8333, 0.5, 0.1237], ["N", 0.0, 0.8333, 0.1237], ["N", 1.0, 0.3333, 0.1237], ["Ga", 0.1667, 0.6667, 0.1652], ["Ga", 0.3333, 1.0, 0.1652], ["Ga", 0.1667, 0.1667, 0.1652], ["Ga", 0.3333, 0.5, 0.1652], ["Ga", 0.5, 0.8333, 0.1652], ["Ga", 0.5, 0.3333, 0.1652], ["Ga", 0.6667, 0.6667, 0.1652], ["Ga", 0.8333, 1.0, 0.1652], ["Ga", 0.6667, 0.1667, 0.1652], ["Ga", 0.8333, 0.5, 0.1652], ["Ga", 0.0, 0.8333, 0.1652], ["Ga", 1.0, 0.3333, 0.1652], ["N", 0.0, 0.5, 0.1788], ["N", 0.1667, 0.8333, 0.1788], ["N", 0.0, 0.0, 0.1788], ["N", 0.1667, 0.3333, 0.1788], ["N", 0.3333, 0.6667, 0.1788], ["N", 0.3333, 0.1667, 0.1788], ["N", 0.5, 0.5, 0.1788], ["N", 0.6667, 0.8333, 0.1788], ["N", 0.5, 0.0, 0.1788], ["N", 0.6667, 0.3333, 0.1788], ["N", 0.8333, 0.6667, 0.1788], ["N", 0.8333, 0.1667, 0.1788], ["Ga", 0.0, 0.5, 0.2203], ["Ga", 0.1667, 0.8333, 0.2203], ["Ga", 0.0, 0.0, 0.2203], ["Ga", 0.1667, 0.3333, 0.2203], ["Ga", 0.3333, 0.6667, 0.2203], ["Ga", 0.3333, 0.1667, 0.2203], ["Ga", 0.5, 0.5, 0.2203], ["Ga", 0.6667, 0.8333, 0.2203], ["Ga", 0.5, 0.0, 0.2203], ["Ga", 0.6667, 0.3333, 0.2203], ["Ga", 0.8333, 0.6667, 0.2203], ["Ga", 0.8333, 0.1667, 0.2203], ["N", 0.1667, 0.6667, 0.2338], ["N", 0.3333, 1.0, 0.2338], ["N", 0.1667, 0.1667, 0.2338], ["N", 0.3333, 0.5, 0.2338], ["N", 0.5, 0.8333, 0.2338], ["N", 0.5, 0.3333, 0.2338], ["N", 0.6667, 0.6667, 0.2338], ["N", 0.8333, 1.0, 0.2338], ["N", 0.6667, 0.1667, 0.2338], ["N", 0.8333, 0.5, 0.2338], ["N", 0.0, 0.8333, 0.2338], ["N", 1.0, 0.3333, 0.2338], ["H", 0.3333, 1.0, 0.2555], ["H", 0.1667, 0.1667, 0.2555], ["H", 0.3333, 0.5, 0.2555], ["H", 0.5, 0.8333, 0.2555], ["H", 0.6667, 0.6667, 0.2555], ["H", 0.6667, 0.1667, 0.2555], ["H", 0.8333, 0.5, 0.2555], ["H", 0.0, 0.8333, 0.2555], ["H", 1.0, 0.3333, 0.2555], ["O", 0.1528, 0.817, 0.6341], ["Ge", 0.2374, 0.6461, 0.6681], ["O", 0.5175, 0.4983, 0.9619], ["O", 0.5591, 0.1294, 0.6885], ["O", 0.8151, 0.3489, 0.8832], ["O", 0.6977, 0.6905, 0.9149], ["Ga", 0.6683, 0.6822, 0.6519], ["O", 0.4806, 0.9148, 0.7907], ["O", 0.8826, 0.5799, 0.9124], ["O", 0.6084, 0.156, 0.9118], ["Ga", 0.0001, 0.4418, 0.8773], ["Ge", 0.6912, 0.4291, 0.7988], ["O", 0.339, 0.669, 0.9603], ["O", 0.5994, 0.2919, 0.7754], ["O", 0.3789, 0.2004, 0.7344], ["Ge", 0.5413, 0.3383, 0.7442], ["Ge", 0.0949, 0.7692, 0.7081], ["O", 0.8436, 0.1861, 0.6342], ["Ga", 0.6372, 0.7636, 0.8896], ["O", 0.0994, 0.0077, 0.7371], ["Ge", 0.5034, 0.4383, 0.8517], ["O", 0.0786, 0.2381, 0.7087], ["O", 0.6111, 0.3999, 0.9229], ["O", 0.0231, 0.7079, 0.7423], ["O", 0.3109, 0.8907, 0.8744], ["O", 0.8136, 0.6874, 0.6347], ["O", 0.2649, 0.0354, 0.6728], ["O", 0.6093, 0.8177, 0.744], ["O", 0.7772, 0.7008, 0.7362], ["O", 0.5079, 0.5118, 0.6351], ["Ge", 0.6448, 0.308, 0.8894], ["O", 0.3421, 0.3643, 0.9127], ["O", 0.4896, 0.9977, 0.6344], ["O", 0.5342, 0.8622, 0.8455], ["O", 0.7561, 0.135, 0.8475], ["O", 0.7995, 0.1633, 0.9595], ["O", 0.1996, 0.0577, 0.8583], ["Ge", 0.2046, 0.5098, 0.7594], ["O", 0.3574, 0.3549, 0.685], ["Ge", 0.3316, 0.0573, 0.8786], ["Ge", 0.7474, 0.5862, 0.9309], ["O", 0.6279, 0.7011, 0.6884], ["O", 0.2744, 0.9725, 0.7744], ["O", 0.5236, 0.4785, 0.7552], ["Ga", 0.4409, 0.1026, 0.659], ["O", 0.2924, 0.5038, 0.7289], ["Ge", 0.8975, 0.7232, 0.7618], ["O", 0.9515, 0.12, 0.7597], ["O", 0.0239, 0.419, 0.7536], ["O", 0.3252, 0.3444, 0.8439], ["Ge", 0.1087, 0.9204, 0.6551], ["Ge", 0.157, 0.54, 0.9427], ["O", 0.8275, 0.6495, 0.9629], ["Ge", 0.8913, 0.2485, 0.7584], ["Ge", 0.5024, 0.8094, 0.9448], ["Ge", 0.8489, 0.3382, 0.6464], ["O", 0.32, 0.0887, 0.9149], ["O", 0.758, 0.1891, 0.734], ["Ge", 0.2221, 0.7512, 0.851], ["O", 0.7517, 0.9387, 0.8052], ["Ga", 0.9446, 0.0165, 0.7942], ["O", 0.2669, 0.8958, 0.7188], ["O", 0.5104, 0.7983, 0.9087], ["Ge", 0.7078, 0.2583, 0.7045], ["Ge", 0.3635, 0.3501, 0.6477], ["O", 0.8553, 0.3438, 0.6837], ["Ge", 0.2327, 0.3928, 0.6995], ["Ge", 0.7102, 0.7928, 0.7185], ["Ge", 0.2664, 0.0242, 0.7396], ["Ge", 0.4442, 0.3518, 0.9403], ["Ge", 0.1599, 0.1902, 0.8512], ["O", 0.4014, 0.2204, 0.6339], ["O", 0.079, 0.1243, 0.9329], ["O", 0.0945, 0.2339, 0.8808], ["O", 0.507, 0.9707, 0.9589], ["O", 0.0116, 0.396, 0.8409], ["O", 0.1758, 0.3849, 0.9554], ["O", 0.1178, 0.9458, 0.9691], ["O", 0.6296, 0.8154, 0.6343], ["O", 0.8455, 0.9634, 0.7087], ["O", 0.2127, 0.3202, 0.6316], ["Ga", 0.4381, 0.4885, 0.7863], ["O", 0.9969, 0.4891, 0.6337], ["O", 0.6406, 0.8147, 0.9624], ["O", 0.0111, 0.5064, 0.9622], ["O", 0.1831, 0.7001, 0.9261], ["O", 0.254, 0.4309, 0.7858], ["O", 0.396, 0.7807, 0.6822], ["O", 0.3282, 0.2049, 0.9605], ["O", 0.6912, 0.3291, 0.635], ["O", 0.8285, 0.5799, 0.7855], ["O", 0.3205, 0.6856, 0.633], ["O", 0.7466, 0.3717, 0.8272], ["Ge", 0.1573, 0.2933, 0.9165], ["O", 0.4988, 0.6703, 0.8019], ["Ge", 0.4498, 0.6867, 0.8369], ["O", 0.2806, 0.6294, 0.8482], ["Ge", 0.053, 0.7138, 0.9082], ["O", 0.949, 0.8624, 0.7851], ["O", 0.1034, 0.6393, 0.6892], ["O", 0.4912, 0.1985, 0.8678], ["O", 0.1088, 0.4349, 0.9093], ["O", 0.5991, 0.2542, 0.9667], ["Ge", 0.0008, 0.0772, 0.7248], ["Ga", 0.4905, 0.8423, 0.6491], ["Ga", 0.591, 0.8469, 0.78], ["O", 0.0405, 0.1325, 0.8235], ["O", 0.0088, 0.8301, 0.686], ["O", 0.7734, 0.8932, 0.8669], ["O", 0.5211, 0.6107, 0.8601], ["O", 0.8334, 0.2238, 0.7931], ["O", 0.6414, 0.4572, 0.8713], ["O", 0.0628, 0.8739, 0.9116], ["Ge", 0.646, 0.1509, 0.9468], ["O", 0.0694, 0.6467, 0.8729], ["O", 0.2538, 0.6826, 0.7669], ["Ge", 0.8458, 0.2878, 0.8274], ["O", 0.1949, 0.4725, 0.6725], ["Ge", 0.1618, 0.0232, 0.9345], ["Ge", 0.3019, 0.8377, 0.7853], ["Ge", 0.7175, 0.9669, 0.8414], ["O", 0.0358, 0.0008, 0.6355], ["O", 0.6697, 0.3843, 0.7187], ["O", 0.5542, 0.4582, 0.8142], ["O", 0.2002, 0.7945, 0.8172]]}, "definitions": "The barrier for holes is the channel's valence edge less the insulator's, and that for electrons is the insulator's conduction edge less the channel's. By our own rule, the glass's valence edge passes over one filled level for every 20 anions, which in oxides usually puts it 0.2 to 0.7 eV under the highest, and with nitrogen can put it further. Its conduction edge passes over up to as many empty levels that are spread over fewer than ten atoms.", "run_times": ["r²SCAN and HSE06 on the channel's crystal (4 atoms): 11 s on 16 vCPUs (Intel Xeon).", "melt, quench and vibrations of the glass with PET-MAD, 6 runs (116 atoms): 2,028 to 2,430 s each on 4 vCPUs (AMD EPYC).", "r²SCAN relaxation of the glass in the DFT code, 6 runs (116 atoms): 195 to 806 s each on 16 vCPUs (Intel Xeon).", "levels of the glass in the DFT code, once with HSE06 and twice with dielectric-dependent PBE0, 6 runs (116 atoms): 543 to 929 s each on 16 vCPUs (AMD EPYC, Intel Xeon).", "melt and quench of the insulator on the channel with PET-MAD, 10 runs (293 atoms): 1,124 to 2,746 s each on 16 vCPUs (AMD EPYC).", "r²SCAN relaxation of the stack in the DFT code, 10 runs (383 atoms): 387 to 707 s each on 16 vCPUs (Intel Xeon)."]}